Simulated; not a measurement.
{"formula": "Tl2VBr4", "space_group": "Pbam", "property": "band gap", "method": {"name": "HSE06, without phonons or spin–orbit coupling, but for the values that name the coupling", "program": "dft", "known_error": "In our tests on 44 magnetic insulators of 3d metals, HSE06 missed the measured gap, mostly an edge of absorption, by 0.7 eV on average, and was usually too wide."}, "notes": ["The least direct gap is taken within one spin.", "HSE06 can hold up moments and open a false gap in a compound that is really a metal, as many with one d electron or a mixed valence are.", "That is with the moments along c, and is only an estimate, since a magnet's band edges may be other states in the two methods.", "Coordinates of k are in the reciprocal axes of the conventional cell.", "The remaining notes are on the crystal's structure and ground state.", "r²SCAN+U+rVV10 can choose the wrong magnetic order, or give one to a crystal that really has none."], "caution": "The crystal's structure or ground state is in some doubt; see the notes after the results.", "values": {"band_gap_eV": 1.96, "gap_type": "indirect", "valence_top_at": "Γ", "conduction_bottom_at": "zone-boundary point k = (0, 0, 0.5)", "least_direct_gap_eV": 2.11, "least_direct_gap_at": "zone-boundary point k = (0, 0, 0.5)", "band_gap_with_spin_orbit_eV": 1.81, "sizes_of_the_largest_moments_within_atomic_spheres_μB": {"V": 2.59}}, "structure": {"cell": {"a": 8.65, "b": 12.163, "c": 4.02}, "sites": [["Tl", "4g", 0.0732, 0.3352, 0], ["V", "2b", 0, 0, 0.5], ["Br", "4g", 0.1823, 0.0699, 0], ["Br", "4h", 0.1391, 0.808, 0.5]], "relaxed_in": "r²SCAN+U+rVV10 (U = 1 eV on V)", "starting_structure": "a calculated one from the Alexandria database"}, "ground_state": {"method": "r²SCAN+U+rVV10", "program": "dft", "energy_above_hull_meV_per_atom": 28, "band_gap_eV": 1.32, "band_gap_with_spin_orbit_eV": 1.18, "magnetic_order": "ferromagnetic", "kind_of_order_is_decided_in_this_method": false}, "notes_on_the_results": {"notes": ["Both edges belong to the majority spin.", "The gap with spin–orbit coupling is HSE06's, less the 0.15 eV that the coupling takes from the gap in r²SCAN+U+rVV10 on this structure.", "The remaining notes are on the crystal's structure and ground state.", "The magnetic order is undecided, since the lowest states are too close to rank with confidence.", "The gap depends on the order: in r²SCAN+U+rVV10 and on the same k-points, another state, with opposed spins and no net moment, has a gap that is 0.14 eV wider."]}, "run_times": {"this_property": ["HSE06 single point with band energies (14 atoms, 20 k-points, bands at 7 k-points, spin-polarised): 21 s on 16 vCPUs (AMD EPYC)."]}}